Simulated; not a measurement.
{"formula": "TaNbIn", "space_group": "I4mm", "property": "orbital make-up of the electronic states", "method": {"name": "r²SCAN, with Löwdin's projections of the states", "program": "our DFT code", "known_error": "In our tests on 61 crystals, our DFT code and VASP agreed within 0.05 eV on a centre and 1 point on a share nine times in ten, but another choice of orbitals often changes a share by 10 to 60% of itself, and typically moves a centre by 0.1 eV, or by 0.3 for an early metal's d and 0.7 for a metal's p."}, "notes": ["Our DFT code projects the states on free atoms' orbitals, made orthogonal by Löwdin's method, and our own script averages over energy, so counts and shares are approximate.", "A shell's centre is the mean energy of the middle 80% of its filled states, over all its element's atoms, and its marks are the means around their 10% and 90% points. Its count includes its share of the bonds, so a formally empty shell has one too.", "Energies are from the Fermi level, and states are counted down to −17 eV. A shell may have gaps between its marks, so its centre is a mean and needn't be a level. Weight in a distant band can pull a mark far out, and the centre too.", "Densities of states are of both spins, and are converged to about 5%, except beside narrow peaks and in dips. Those at the Fermi level are averaged over about 0.1 eV, so beside a steep edge they take in its tail.", "The rest of the states lies in shells that aren't named, such as most elements' outer s, or in no orbital, as between the atoms. Most metals' empty p shells aren't projected on, so their neighbours' counts and shares take in part of that weight.", "These states are calculated without spin–orbit coupling, which would split In 5p and Ta 5d."], "structure": {"cell": {"a": 3.495, "c": 9.454}, "sites": [["Ta", "2a", 0, 0, 0], ["Nb", "2a", 0, 0, 0.3604], ["In", "2a", 0, 0, 0.6803]], "relaxed_in": "r²SCAN", "starting_structure": "a calculated one from the Alexandria database"}, "values": {"filled_shells": {"Ta 5d": {"electrons_per_atom": 3.9, "centre_eV": -1.68, "lower_mark_eV": -4.1, "upper_mark_eV": -0.3}, "Nb 4d": {"electrons_per_atom": 4.3, "centre_eV": -1.68, "lower_mark_eV": -4.1, "upper_mark_eV": -0.3}, "In 5s": {"electrons_per_atom": 1.0, "centre_eV": -6.24, "lower_mark_eV": -8.0, "upper_mark_eV": -3.0}, "In 5p": {"electrons_per_atom": 2.3, "centre_eV": -2.68, "lower_mark_eV": -5.9, "upper_mark_eV": -0.6}}, "states_at_the_fermi_level_per_eV_per_atom": 0.65, "mean_states_per_eV_per_atom_in_ranges_from_the_fermi_level": {"−1.5 to 0 eV": 1.1, "−0.3 to 0 eV": 0.9, "0 to 0.3 eV": 0.53, "0 to 1.5 eV": 0.55}, "shares_at_the_fermi_level_percent": {"Nb 4d": 48, "Ta 5d": 40, "In 5p": 7, "In 5s": 1, "the rest": 4}, "states_at_the_fermi_level_per_eV_per_atom_of_its_element": {"Ta 5d": 0.79, "Nb 4d": 0.94, "In 5s": 0.024, "In 5p": 0.14}}, "ground_state": {"method": "r²SCAN", "program": "our DFT code", "energy_above_hull_meV_per_atom": 85, "magnetic_order": "none"}, "notes_on_the_results": {"notes": ["Within 1.5 eV of the Fermi level the density of states, per eV and atom and averaged over about 0.1 eV, is highest (1.42) at −0.70 eV. It stays above half of that from −1.98 to −0.03 eV, which reaches beyond those 1.5 eV. Within 1.5 eV of the Fermi level it is lowest (0.38) at +0.75 eV."]}, "run_times": {"this_property": ["Our DFT code, r²SCAN single point with density of states (3 atoms, 11×11×11 k-mesh, 20×20×20 k-mesh for the density of states): 30 s on 4 vCPUs (AMD EPYC)."]}}